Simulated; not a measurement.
{"formula": "HoAsO4", "space_group": "I4_1/amd", "property": "lattice thermal conductivity", "of": {"temperature_K": 600}, "method": {"name": "the phonons' Boltzmann equation with three-phonon, four-phonon and isotope scattering, and wave-like tunnelling between branches, on forces from r²SCAN", "program": "Our DFT code, phono3py 4.13 and FourPhonon 1.3, with our own scripts for the force constants", "known_error": "In our test of r²SCAN near 300 K on 44 crystals that are bonded in three dimensions, it lay typically 13% above single crystals' measured values and 50% above polycrystals', and one in ten was off by a factor of 2."}, "notes": ["The crystal is taken as perfectly ordered, and any mixing of its elements on one kind of site, as in a solid solution, would usually lower the conductivity, and greatly if their masses differ widely.", "The conductivity is a mean over directions, for the perfect lattice as it is at 0 K, whether or not that survives to this temperature.", "The force constants were fitted to the forces in 76 randomly displaced supercells, with Born charges found by perturbation theory in our DFT code with r²SCAN.", "The strongest bonds set the cubic forces' share, which says little of a loosely held atom.", "The carriers' medians are weighted by the heat that each mode carries, and that of the free path needn't be the product of the other two. These medians follow whichever modes still carry the heat, so more scattering can raise them.", "Branches are counted from the lowest at each wavevector.", "The phonons' mesh has 686 wavevectors, and a listed mode's share of the heat is that of all its equivalent wavevectors together. The modes nearest Γ also stand for the longer waves that the mesh misses, so their shares, and those of the lowest frequencies, depend on the mesh.", "Tunnelling between branches is in the conductivity, and is left out of the shares of the heat and of the medians.", "The 4f levels of Ho, which scatter phonons and hold heat in a real crystal, are left out.", "Wavevectors q are in the reciprocal axes of the conventional cell.", "Our tests of these vibrations against measurement had no crystal with a partly filled 4f shell in the core.", "The remaining notes are on the crystal's structure and ground state.", "Ho is calculated as trivalent, with its 4f electrons held in the core, so their moment and levels are left out. Its PAW file is pslibrary's, regenerated with an added f projector that was set by agreement with VASP.", "The gap in r²SCAN is usually too narrow, but the 4f levels that are left out, above all Pr's and Tb's, can really lie inside a wide gap, and make the real one narrower still."], "caution": "The crystal's structure or ground state is in some doubt; see the notes after the results.", "values": {"conductivity_W_per_m_K": 5.4, "conductivity_by_axis_W_per_m_K": {"a": 5.0, "b": 5.0, "c": 6.2}, "isotopically_pure_conductivity_W_per_m_K": 5.4, "conductivity_in_100_nm_grains_W_per_m_K": 4.0, "conductivity_by_axis_within_one_100_nm_grain_W_per_m_K": {"a": 3.8, "b": 3.8, "c": 4.6}, "frequency_below_which_heat_is_carried_in_100_nm_grains_cm-1": {"50%": 76, "90%": 256}, "percent_of_heat_by_the_lowest_three_branches_in_100_nm_grains": 71, "lattice_thermal_diffusivity_mm2_per_s": 1.9, "isochoric_heat_capacity_MJ_per_m3_K": 2.91, "heat_carriers": {"median_free_path_nm": 24, "median_speed_km_per_s": 3.1, "median_lifetime_ps": 7.2, "percent_of_heat_capacity_that_carries_half_the_heat": 1.2}, "frequency_below_which_heat_is_carried_cm-1": {"50%": 65, "90%": 171}, "percent_of_heat_by_frequency_cm-1": {"0 to 50": 32, "50 to 100": 44, "100 to 150": 10, "150 to 200": 5, "200 to 250": 1, "250 to 300": 1, "300 to 350": 1, "350 to 400": 1, "over 400": 4}, "percent_of_heat_by_branch": {"1": 36, "2": 25, "3": 19, "4": 2, "5": 2, "6": 2, "7 to 36": 15}, "modes_that_carry_the_most_heat": [{"branch": 3, "at": "q = (1/7, 0, 1/7)", "equivalent_wavevectors": 8, "frequency_cm-1": 65, "speed_km_per_s": 6.3, "lifetime_ps": 11, "percent_of_heat": 4.3}, {"branch": 2, "at": "q = (1/7, 0, 0)", "equivalent_wavevectors": 4, "frequency_cm-1": 22, "speed_km_per_s": 3.2, "lifetime_ps": 65, "percent_of_heat": 3.6}, {"branch": 1, "at": "q = (1/7, 0, 0)", "equivalent_wavevectors": 4, "frequency_cm-1": 12, "speed_km_per_s": 1.8, "lifetime_ps": 190, "percent_of_heat": 3.3}, {"branch": 1, "at": "q = (1/7, 0, 1/7)", "equivalent_wavevectors": 8, "frequency_cm-1": 28, "speed_km_per_s": 2.9, "lifetime_ps": 37, "percent_of_heat": 3.2}, {"branch": 3, "at": "q = (1/7, 1/7, 1/7)", "equivalent_wavevectors": 8, "frequency_cm-1": 72, "speed_km_per_s": 5.9, "lifetime_ps": 8.6, "percent_of_heat": 2.7}, {"branch": 3, "at": "q = (1/7, 0, 0)", "equivalent_wavevectors": 4, "frequency_cm-1": 43, "speed_km_per_s": 6.1, "lifetime_ps": 12, "percent_of_heat": 2.4}, {"branch": 3, "at": "q = (0, 0, 1/7)", "equivalent_wavevectors": 2, "frequency_cm-1": 55, "speed_km_per_s": 7.0, "lifetime_ps": 15, "percent_of_heat": 2.4}, {"branch": 2, "at": "q = (1/7, 0, 1/7)", "equivalent_wavevectors": 8, "frequency_cm-1": 40, "speed_km_per_s": 3.9, "lifetime_ps": 14, "percent_of_heat": 2.1}], "heat_capacity_weighted_anharmonic_linewidth_percent_of_frequency": 2.9, "cubic_forces_at_classical_thermal_displacements_percent_of_harmonic": 20, "four_phonon_percent_of_heat_carrying_phonons_scattering": 9, "tunnelling_percent_of_conductivity": 8}, "structure": {"origin_choice": 2, "cell": {"a": 7.027, "c": 6.264}, "sites": [["Ho", "4a", 0, 0.75, 0.125], ["As", "4b", 0, 0.25, 0.375], ["O", "16h", 0, 0.068, 0.1995]], "relaxed_in": "r²SCAN", "starting_structure": "a calculated one from the Materials Project"}, "ground_state": {"method": "r²SCAN", "program": "our DFT code", "energy_above_hull_meV_per_atom": 0, "magnetic_order_without_4f_moments": "none"}, "notes_on_the_results": {"notes": ["The conductivity would be 13% higher without four-phonon scattering, and 1% higher in the relaxation-time approximation.", "Our own correction for the longest sound waves, which phono3py's mesh samples poorly, gives 12% of the conductivity.", "The grains' walls are taken to scatter every phonon. The conductivity in grains includes 0.43 W/(m K) of tunnelling, which was calculated again with the walls' scattering added to the modes' widths. The values by axis within one grain include tunnelling.", "Tunnelling isn't calculated again for the mean values without four-phonon scattering and with one isotope of each element, but is held at 0.43 W/(m K).", "By the fitted force constants, the lowest optical mode at Γ is 93 cm⁻¹, moving the atoms mostly perpendicular to c, with 100% of its kinetic energy on O; and the lowest mode of the waves that double the cell, at the zone-boundary point q = (0, 0, 1), is 56 cm⁻¹, moving the atoms mostly perpendicular to c, with 64% of its kinetic energy on Ho, 21% on As and 15% on O. A mode can be low because its atoms are heavy, so these shares needn't show which atom is held most loosely.", "A separate calculation of its harmonic spectrum, by frozen waves, found no imaginary mode at its own wavevectors.", "The remaining notes are on the crystal's structure and ground state.", "Only estimates put some other structures of this formula higher, so one may still be lower. They rest partly on a stored DFT result in our DFT code's r²SCAN+rVV10, shifted by a fit to the scale of our DFT code's r²SCAN, and partly on a structure that a learned potential relaxed, and DFT didn't."]}, "run_times": {"this_property": ["Drawing of randomly displaced supercells: 1 s on 4 vCPUs (Intel Xeon).", "Our DFT code, r²SCAN single point, 50 runs: from 9 s (48 atoms, 4 k-points) to 49 s (48 atoms, 12 k-points) on 4 vCPUs, summing to 19 min.", "Our DFT code, r²SCAN single point, 30 runs: from 8 s to 28 s (both of those: 60 atoms, 9 k-points) on 16 vCPUs, summing to 6.0 min.", "Our DFT code, r²SCAN DFPT permittivity and Born charges with their ground state (12 atoms, 4×4×4 k-mesh, 4×4×4 k-mesh for the field's response in a reduced basis, 8×8×8 k-mesh for the sum of the electric susceptibility): 1.9 min on 4 vCPUs (Intel Xeon 6975P-C).", "phono3py and FourPhonon, phonon Boltzmann transport with three-phonon scattering and randomly sampled four-phonon processes, after a fit of force constants to given forces (12 atoms, 686 three-phonon q-points): 3.6 min on 16 vCPUs (Intel Xeon).", "Together these used 3.9 vCPU-hours."]}}